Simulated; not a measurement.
{"formula": "La2CeAu2Zn2Si4", "space_group": "Immm", "property": "Bader charges", "method": {"name": "r²SCAN, with Bader's analysis of the density", "program": "our DFT code", "known_error": "In our tests on over 100 crystals, our DFT code's and VASP's mean charges of an element differed by 0.01 e in the median, and by about 0.3 e at most, in perchlorates, where our DFT code's match a calculation with all the electrons."}, "notes": ["Sites are numbered by element in the order of the structure's list, and are given only where an element's atoms differ by 0.05 e or more.", "A Bader charge is not an oxidation state: in a salt it's usually smaller, and in an alloy it also counts how the atoms share the space.", "Our own script averages the atoms' charges, and gives any maximum of the density on a bond between two like atoms of a non-metal or metalloid to those atoms.", "Electrons between the atoms, as in an electride, count as an atom's unless the density has a maximum there.", "The values leave out spin–orbit coupling.", "The remaining notes are on the crystal's structure and ground state.", "r²SCAN leaves the 4f electron of trivalent Ce at the Fermi level, which can make an insulator a metal. A partly filled 4f shell has several states in r²SCAN, and a calculation can end in one that is up to 0.1 eV per atom above the lowest.", "r²SCAN can give a metal moments that are too large, or that the real one lacks, and can choose the wrong order."], "caution": "The crystal's structure or ground state is in some doubt; see the notes after the results.", "values": {"mean_charges_e": {"La": 1.58, "Ce": 1.56, "Au": -1.44, "Zn": -0.01, "Si": -0.46}, "charges_of_unlike_sites_e": {"Si1": -0.59, "Si2": -0.33}, "mean_basin_volumes_Å3": {"La": 21.9, "Ce": 21.2, "Au": 26.7, "Zn": 15.6, "Si": 20.1}}, "structure": {"cell": {"a": 4.277, "b": 4.295, "c": 25.04}, "sites": [["La", "4i", 0, 0, 0.3518], ["Ce", "2b", 0, 0.5, 0.5], ["Au", "4i", 0, 0, 0.0954], ["Zn", "4j", 0.5, 0, 0.2499], ["Si", "4i", 0, 0, 0.1945], ["Si", "4j", 0.5, 0, 0.4527]], "relaxed_in": "r²SCAN", "starting_structure": "a calculated one from the Open Quantum Materials Database"}, "ground_state": {"method": "r²SCAN", "program": "our DFT code", "energy_above_hull_meV_per_atom": 1, "magnetic_order": "ferromagnetic", "kind_of_order_is_decided_in_this_method": false}, "notes_on_the_results": {"notes": ["The remaining notes are on the crystal's structure and ground state.", "The magnetic order is undecided, since the lowest states are too close to rank with confidence."]}, "run_times": {"this_property": ["Our DFT code, r²SCAN single point with Bader charges (22 atoms, 225 k-points, spin-polarised): 7.1 min on 32 vCPUs (Intel Xeon)."]}}